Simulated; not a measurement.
{"material": "amorphous C₉₄H₆ at 2.896 g/cm³", "family": "covalent amorphous films", "design": {"base": "C", "second": "H", "second_percent": 6, "third": null, "third_percent": 0, "fourth": null, "fourth_percent": 0, "packing": 86}, "nominal_atomic_percent": {"C": 94.0, "H": 6.0}, "method": "One cell of this glass, which learned potentials quenched from the melt and DFT then relaxed. One cell's values scatter about the glass's. Springs hindered gas molecules from forming while it was hot, and where there is Si they also hinder any O from bonding to C or H. The density is an input. So fast a quench leaves far more dangling bonds than a real film has, and the composition may really crystallise or unmix. VASP then calculated the cells in r²SCAN+rVV10 at one k-point, without spin. A cell counts as relaxed if no force is over 0.15 eV/Å. A learned potential proposes how the ions follow a strain or a field, and directions in which it slides are pinned. That can leave one cell's modulus a fifth too high. The moduli are Voigt's averages, an upper bound. Neighbours are counted within 0.4 Å of the sum of their covalent radii but not across four-membered rings, and their means are over the atoms other than hydrogen. The mean bond length averages each kind of bond's median, and leaves out bonds to hydrogen. The formation energy is from the elements' crystals and molecules, whose runs had their own cutoff and k-meshes, with no correction. The electrons' responses are plain r²SCAN's. The spectrum is of independent electrons on a finer mesh, with the empty bands raised by HSE06's shift. The index is at 633 nm, from ε∞ in a finite field, with that spectrum's dispersion. A defect's absorption can pull a cell's index below √ε∞.", "check_against_measurements": {"summary": "Against measurements on deposited films, at their measured densities, this method's mean error, and its root-mean-square error in a change, were: Young's modulus 15% high and 31% (9 cases, and 4 with no value); index 31% high and 76% (10 cases, and 7 with no value); dielectric constant κ 4% low and 23% (13 cases, and 1 with no value). Over amorphous materials of all sorts, they were 1% high and 2% for 50 bond lengths, and 1% high and 13% for 53 coordination numbers. The index did no better than predicting no change. No formation energy or thermal conductivity was compared.", "properties": {"Young's modulus": {"bar": "missed, with an error in a change of 31%, against a bar of 22% and 143% for predicting no change", "least_change_taken_as_resolved": "37%"}, "dielectric constant κ": {"bar": "missed, with an error in a change of 23%, against a bar of 15% and 40% for predicting no change", "least_change_taken_as_resolved": "27%"}, "mean bond length": {"bar": "missed, with an error in a change of 2.7% among films, against a bar of 2% and 22% for predicting no change", "least_change_taken_as_resolved": "4%"}, "mean coordination number": {"bar": "missed, with an error in a change of 13% (15% among films), against a bar of 10% and 69% for predicting no change", "least_change_taken_as_resolved": "17%"}}, "failed": {"refractive index": "an error in a change of 76%, against a bar of 3.5% and 18% for predicting no change"}}, "atoms_in_the_cell": {"C": 97, "H": 6}, "density_g_per_cm3": 2.896, "youngs_modulus_gpa": 599.221, "mean_coordination": 3.588, "mean_bond_length_angstrom": 1.515, "formation_energy_ev_per_atom": 0.557, "pressure_gpa": 7.648, "bulk_modulus_gpa": 319.675, "shear_modulus_gpa": 252.285, "hse06_gap_between_levels_at_gamma_ev": 0.369, "failures": ["It gave no response to a field. Its gap in r²SCAN is under 0.25 eV, which is too narrow for a finite field."], "structure_from_the_learned_potential": {"cubic_cell_side_angstrom": 8.757, "positions_angstrom": {"C": [[3.945, 4.201, 1.053], [5.757, 0.376, 3.524], [1.539, 8.054, 7.804], [4.002, 3.797, 5.58], [8.703, 0.794, 3.694], [8.482, 4.936, 6.423], [3.431, 8.619, 2.785], [8.611, 2.594, 8.367], [8.008, 5.282, 7.706], [0.901, 4.136, 6.168], [3.956, 6.255, 5.473], [6.75, 5.851, 7.815], [1.639, 0.843, 8.324], [2.676, 2.529, 3.477], [4.157, 2.312, 2.973], [0.258, 1.179, 0.034], [2.693, 0.579, 0.545], [8.609, 0.177, 1.06], [4.712, 7.166, 4.465], [6.719, 0.154, 8.318], [2.359, 0.012, 1.718], [0.552, 3.664, 0.496], [7.913, 5.397, 5.224], [3.295, 4.149, 6.875], [2.362, 6.102, 5.641], [2.923, 3.357, 0.497], [2.362, 5.404, 4.338], [7.878, 5.545, 2.708], [5.895, 6.279, 4.098], [7.111, 2.933, 8.622], [6.511, 1.656, 3.93], [4.993, 0.657, 1.139], [8.614, 1.887, 5.724], [5.863, 0.067, 7.245], [5.431, 2.733, 3.927], [0.576, 8.25, 3.291], [2.798, 0.203, 4.136], [6.917, 8.206, 2.935], [4.584, 0.799, 2.56], [1.138, 4.45, 4.209], [1.812, 4.143, 8.721], [5.707, 6.394, 1.606], [1.091, 6.684, 1.264], [2.667, 3.167, 7.837], [3.871, 0.224, 5.179], [8.578, 5.189, 4.035], [2.221, 6.105, 2.027], [6.811, 6.355, 5.313], [2.082, 5.052, 6.655], [6.051, 5.422, 0.367], [7.08, 4.137, 2.319], [2.298, 8.112, 6.598], [8.134, 8.724, 8.332], [6.167, 2.92, 7.496], [6.086, 6.192, 6.641], [8.697, 5.772, 1.472], [1.739, 7.817, 4.132], [0.554, 2.665, 6.858], [4.481, 0.208, 7.548], [8.346, 4.833, 0.379], [7.979, 8.257, 3.948], [1.559, 3.503, 3.111], [1.487, 7.422, 5.565], [1.871, 5.499, 8.062], [0.674, 1.504, 4.712], [1.586, 6.717, 8.592], [4.758, 3.313, 1.963], [2.441, 6.616, 3.417], [4.072, 0.532, 0.105], [7.553, 7.771, 5.328], [4.214, 5.105, 7.563], [0.045, 7.651, 6.112], [5.23, 8.595, 4.808], [3.843, 4.903, 4.589], [7.687, 1.68, 2.94], [6.666, 6.672, 2.777], [7.02, 4.271, 0.767], [0.936, 8.158, 1.821], [7.038, 1.568, 5.48], [2.112, 1.553, 4.245], [8.065, 3.03, 2.527], [3.511, 8.71, 6.477], [3.855, 7.169, 3.205], [5.077, 2.994, 5.349], [5.693, 3.934, 2.978], [5.008, 5.134, 3.576], [7.365, 0.435, 1.843], [4.737, 4.893, 0.014], [6.301, 0.484, 0.838], [4.74, 6.019, 6.64], [0.6, 3.346, 2.022], [4.468, 6.015, 2.431], [3.368, 5.397, 1.728], [0.149, 8.029, 7.372], [6.13, 2.503, 6.223], [1.904, 2.003, 7.275], [6.428, 0.055, 5.824]], "H": [[2.436, 1.684, 6.398], [5.453, 7.309, 1.101], [5.341, 2.709, 1.288], [2.584, 2.567, 1.144], [5.234, 3.341, 7.797], [6.774, 2.172, 0.557]]}}, "structure_relaxed_by_dft": {"cubic_cell_side_angstrom": 8.757, "positions_angstrom": {"C": [[3.962, 4.204, 1.045], [5.764, 0.377, 3.522], [1.526, 8.044, 7.806], [3.997, 3.793, 5.576], [8.707, 0.804, 3.705], [8.464, 4.94, 6.422], [3.441, 8.613, 2.782], [8.609, 2.616, 8.36], [8.012, 5.286, 7.706], [0.893, 4.139, 6.147], [3.962, 6.228, 5.456], [6.771, 5.907, 7.833], [1.644, 0.841, 8.307], [2.699, 2.502, 3.468], [4.17, 2.303, 2.975], [0.255, 1.189, 0.024], [2.699, 0.586, 0.543], [8.618, 0.182, 1.055], [4.703, 7.162, 4.47], [6.723, 0.149, 8.322], [2.37, 0.015, 1.714], [0.543, 3.679, 0.508], [7.909, 5.399, 5.22], [3.289, 4.155, 6.875], [2.357, 6.1, 5.635], [2.917, 3.378, 0.502], [2.347, 5.39, 4.323], [7.856, 5.529, 2.689], [5.902, 6.279, 4.102], [7.107, 2.939, 8.631], [6.519, 1.662, 3.936], [4.998, 0.67, 1.143], [8.614, 1.883, 5.732], [5.876, 0.062, 7.243], [5.444, 2.746, 3.93], [0.585, 8.268, 3.287], [2.809, 0.188, 4.136], [6.923, 8.206, 2.933], [4.592, 0.801, 2.566], [1.13, 4.403, 4.241], [1.803, 4.14, 8.709], [5.703, 6.408, 1.603], [1.102, 6.707, 1.268], [2.656, 3.171, 7.837], [3.867, 0.17, 5.175], [8.549, 5.13, 4.027], [2.237, 6.114, 2.015], [6.82, 6.375, 5.313], [2.07, 5.05, 6.643], [6.05, 5.453, 0.366], [7.081, 4.155, 2.289], [2.297, 8.107, 6.605], [8.146, 8.733, 8.337], [6.132, 2.853, 7.54], [6.102, 6.224, 6.644], [8.648, 5.843, 1.44], [1.739, 7.817, 4.125], [0.541, 2.676, 6.859], [4.485, 0.208, 7.553], [8.352, 4.842, 0.378], [7.988, 8.258, 3.942], [1.555, 3.444, 3.115], [1.49, 7.429, 5.558], [1.856, 5.505, 8.055], [0.676, 1.506, 4.719], [1.605, 6.721, 8.6], [4.766, 3.309, 1.96], [2.438, 6.607, 3.415], [4.078, 0.541, 0.109], [7.555, 7.775, 5.317], [4.222, 5.094, 7.55], [0.047, 7.664, 6.102], [5.244, 8.598, 4.81], [3.839, 4.901, 4.581], [7.687, 1.689, 2.948], [6.657, 6.676, 2.782], [7.009, 4.289, 0.759], [0.95, 8.176, 1.816], [7.049, 1.588, 5.482], [2.129, 1.548, 4.256], [8.065, 3.04, 2.543], [3.518, 8.697, 6.492], [3.851, 7.163, 3.208], [5.09, 3.009, 5.359], [5.705, 3.933, 2.968], [5.018, 5.13, 3.577], [7.369, 0.436, 1.841], [4.739, 4.909, 0.01], [6.302, 0.473, 0.845], [4.761, 6.002, 6.631], [0.612, 3.283, 2.038], [4.478, 6.021, 2.433], [3.383, 5.415, 1.712], [0.142, 8.027, 7.364], [6.134, 2.519, 6.231], [1.896, 2.011, 7.265], [6.432, 0.057, 5.825]], "H": [[2.422, 1.715, 6.372], [5.448, 7.324, 1.09], [5.334, 2.697, 1.27], [2.568, 2.6, 1.164], [5.162, 3.172, 7.871], [6.816, 2.211, 0.616]]}}, "run_times": ["melt and quenches on learned NEPs in LAMMPS, and an anneal on PET-MAD-S 1.6, 6 runs (102 to 103 atoms): 7,779 to 8,349 s each on 4 vCPUs (AMD EPYC).", "r²SCAN+rVV10 relaxation in VASP, 6 runs (102 to 103 atoms): 269 to 588 s each on 16 vCPUs (AMD EPYC, Intel Xeon).", "a step, with no result, 4 runs: 28 to 49 s each on 16 vCPUs (AMD EPYC, Intel Xeon).", "r²SCAN+rVV10 elastic constants in VASP, 6 runs (102 to 103 atoms): 452 to 899 s each on 16 vCPUs (AMD EPYC).", "HSE06 levels in VASP, 4 runs (102 to 103 atoms): 66 to 415 s each on 16 vCPUs (AMD EPYC).", "r²SCAN optical spectrum in VASP, 4 runs (102 to 103 atoms): 176 to 374 s each on 16 vCPUs (AMD EPYC, Intel Xeon)."]}